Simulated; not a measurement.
{"formula": "LiAm2O3", "space_group": "Immm", "property": "optical response and colour of a metal", "method": {"name": "r²SCAN", "program": "dft", "known_error": "In our tests on 21 metals, its reflectance near 633 nm missed the measured one by 4 percentage points in the median, but by 19 to 28 in copper, TiN and AuAl₂, and in an earlier test by 38 in VN."}, "notes": ["The spectrum is that of independent particles, without local fields or spin–orbit coupling. The free electrons' damping isn't calculated, but taken as 0.1 eV. The transitions between bands are smeared by 0.1 eV, and their lifetimes, which would smooth peaks and dips, are left out.", "A reflectance is a flat surface's at normal incidence, and the colour is that of its mirror reflection in daylight. They and ε are means over polarisations. The film is free-standing and has that mean ε, and the sunlight is AM1.5G. The sphere is far smaller than the wavelength, and a value for a range is a mean over photon energy. The dip is the lowest clear local minimum from 390 to 750 nm, and its place is only rough.", "These are the figures of the magnetic order that is given, and can change much with that order. The plasma energy and colour can be far off if the moments are false. Correlation, which makes the electrons of a narrow f band heavier, is left out, so the real plasma energies are probably lower. r²SCAN misplaces the f levels of Am, so the transitions from or to them are unreliable.", "The lowest plasmon is taken as the first energy at which ε₁ rises through zero with an ε₂ under 2, or under 5 if that zero is sharp. The strongest peak of energy loss can lie far higher. Over 8 eV ε₁ often grazes zero, so the plasmon can be many eV wide, and another zero could have counted. Its energy hasn't been tested against measurement.", "The remaining notes are on the crystal's structure and ground state.", "Nearly all the compounds of Am from which the hull is built are copies of like elements' compounds, so a missing competing phase is likelier than usual.", "A partly filled 5f shell has several states in r²SCAN, and a calculation can end in one that is up to 0.1 eV per atom above the lowest, with another gap and another ranking of the magnetic orders. In our tests, r²SCAN's volumes for metals with moments on americium ran from 4 to 15% too large. In our tests against measurement, r²SCAN bound trivalent americium too weakly, by about 0.8 eV for each Am atom, and tetravalent by 0.4. So it can make americium divalent where it really isn't.", "The ground state's moments on americium are the spins alone, without the orbital moments that spin–orbit coupling brings. In trivalent americium, the usual kind, the orbital moment cancels the spin, so americium may really have no moment.", "DFT can miss strong correlation in the 5f bands of americium, so the real states at the Fermi level may be quite different.", "Without a U, r²SCAN can turn an insulating oxide or halide with moments into a metal.", "r²SCAN can give a metal moments that are too large, or that the real one lacks, and can choose the wrong order."], "caution": "The crystal's structure or ground state is in some doubt; see the notes after the results.", "structure": {"cell": {"a": 3.337, "b": 3.736, "c": 12.889}, "sites": [["Li", "2a", 0, 0, 0], ["Am", "4i", 0, 0, 0.356], ["O", "2d", 0.5, 0, 0.5], ["O", "4i", 0, 0, 0.1689]], "relaxed_in": "r²SCAN", "starting_structure": "a guess, made by putting other elements into another crystal's structure, with its cell estimated from like compounds, by learned potentials and a fit to DFT's volumes"}, "values": {"unscreened_plasma_energy_of_free_electrons_eV": 1.19, "least_unscreened_plasma_energy_over_polarisations_eV": 0.78, "polarisation_of_plasmon_and_onset": "along b", "lowest_plasmon_eV": 12.31, "interband_onset_eV": null, "reflectance_percent": {"450 nm": 11, "550 nm": 15, "633 nm": 20, "650 nm": 20}, "permittivity_at_633_nm": {"ε1": 2.5, "ε2": 3.9}, "dip_in_reflectance": {"wavelength_nm": 440, "reflectance_percent": 11}, "interband_ε2": {"0.5 eV": 16, "0.75 eV": 11, "1 eV": 7.9, "1.25 eV": 8.1, "1.5 eV": 5.4, "2 eV": 3.8, "3 eV": 1.5, "5 eV": 2.5}, "colour_CIELAB": {"L*": 47, "a*": 5, "b*": 10, "C*": 11}, "sunlight_absorbed_by_an_opaque_piece_percent": 75, "daylight_through_a_10_nm_film_percent": 73, "width_of_hyperbolic_range_eV": 0.0, "absorption_of_a_small_sphere_in_water_um2_per_um3": {"400 to 700 nm": 13, "700 to 1350 nm": 13}, "mean_interband_ε2_from_800_to_2500_nm": 9.1}, "ground_state": {"method": "r²SCAN", "program": "dft", "energy_above_hull_meV_per_atom": 4, "magnetic_order": "ferromagnetic", "kind_of_order_is_decided_in_this_method": false}, "notes_on_the_results": {"notes": ["The DFT code found the electrons' ground state again for the spectrum, with its own PAW datasets, at the structure that an earlier build had relaxed. The spectrum's ε₁ includes, at each photon energy, the part from the empty bands above those that are summed, and from the atoms' cores where their datasets allow that.", "The free electrons' plasma energy is 1.19 eV (1.2 along a, 1.5 along b and 0.8 along c). The plasmon is given for light polarised along b, where the crystal conducts best. That polarisation's ε₁ first rises through zero at 0.69 eV, but with an ε₂ of 9.9 that is too damped to count as a plasmon. The lowest zero that is sharp, or has little loss, is the plasmon at 12.31 eV.", "For light polarised along b, the ε₂ of the transitions between bands is already over 1 at 0.3 eV, the lowest energy that is looked at, so no onset is given. A clear window, in which it stays under 1 just above the plasmon, is looked for only where the plasmon lies under 5 eV.", "Between 0.5 and 5 eV, a small sphere of it in water absorbs with its most prominent peak at 2.15 eV, where its cross-section for each volume is 17 μm² per μm³ and ε is 1.9 + 3.3i for the polarisation that absorbs most. By 5 eV that cross-section has risen further, to 21. The sphere's plasmon needs ε₁ near −3.5 and a small ε₂.", "From 0.3 eV, the lowest energy that is looked at, to 0.68 eV, ε₁ is negative for one polarisation and positive for another, and that is the widest of several such stretches. But to count as hyperbolic it has to be larger in size than ε₂ in both, and no such range is 0.05 eV wide. Within that stretch it comes nearest at 0.30 eV, where ε is −8.8 + 32i along a, −17 + 32i along b and 7.9 + 30i along c.", "The remaining notes are on the crystal's structure and ground state.", "The magnetic order is undecided, since the lowest states are too close to rank with confidence.", "Spin–orbit coupling takes the ground state's density of states at the Fermi level from 0.67 to 0.82 per eV per atom. So large a change may come from a sharp peak, and is then unreliable. The coupling's change in the states at the Fermi level is only rough, above all near a band's edge, since its tetrahedra aren't corrected for the bands' curvature."]}, "run_times": {"this_property": ["r²SCAN single point with independent-particle optics (6 atoms, 1,200 k-points, 50 empty bands, k·p interpolation between 300 of the k-points, spin-polarised): 1.7 min on 16 vCPUs (Intel Xeon)."]}}